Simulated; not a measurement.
{"material": "R-3 CaSnF₆(01-12) on Immm CsS(011)", "family": "junctions of semiconductors and insulators", "design": {"substrate": "CsS", "film": "CaSnF6", "fit": 1}, "method": "One abrupt interface between two stoichiometric slabs in vacuum, at 0 K, with the film strained to the substrate. Indices are on the axes of each space group's standard setting. Each crystal was relaxed beforehand in r²SCAN+rVV10 in VASP. The learned potential PET-MAD ranked its faces and endings, and with D3 chose the arrangement, and but for magnetic metals and some other magnets set the film's thinning and inner displacements and each slab's far face, which DFT holds as they are. r²SCAN+rVV10 in our DFT code (PAW, 480 eV, dipole correction) relaxed up to 6 Å on each side of the interface, and the same atoms of each slab alone, for up to three pairs of endings. The values are those of the pair with the highest work of separation less the cost of its two cuts, which is the potential's less what the bare slabs gain in DFT. Band edges are those of the unstrained bulk crystals in HSE06, plus any spin–orbit shift from r²SCAN in VASP, lined up by the atoms' potentials in each slab's middle, and followed to the interface along any field there.", "check_against_measurements": {"summary": "The valence offsets were compared with published measurements on 103 pairs, whatever face was measured, and the conduction offsets on 40, many of them derived from measured gaps. They were 0.91 and 0.93 eV off (root mean square). Half of the valence offsets were within 0.38 eV, but 19 missed by over 1 eV, and the worst by 3.9 eV. Sorted afterwards, those with a face that is said to be made neutral by a partly filled plane, or with a warning of a field, did no better than predicting no change, and those with a gap of over 6 eV were about 1.2 eV off. The work and the dipole are unchecked. About a fifth of the library was added after this comparison: most of its magnets, ordered alloys and semimetals, every crystal of over 24 atoms, and those with Pr, Nd or a noble gas.", "properties": {"valence offset": {"bar": "missed, with a mean error in a change of 0.92 eV, against a bar of 0.35 and 1.76 for predicting no change", "least_change_taken_as_resolved": "0.95 eV"}, "conduction offset": {"bar": "missed, with a mean error in a change of 0.70 eV, against a bar of 0.35 and 1.42 for predicting no change", "least_change_taken_as_resolved": "0.95 eV"}}}, "known_limit": "Our DFT code often warns that a k-mesh, which is shifted off Γ, lacks the crystal's symmetry. For 107 bulk crystals with that warning, the HSE06 gaps were within 0.1 eV of VASP's. Its effect on the slabs is untested.", "warnings": ["Nothing tests how far the two crystals would react in time, or whether this interface could be grown. Other faces, endings or oxygen contents can give very different values."], "caution": "Some of these results are doubtful; see the notes after them.", "substrate": {"formula": "CsS", "space_group": "Immm", "lattice_lengths_A": [5.132, 7.331, 8.886], "face": "(011)", "cells_in_the_ending": 1, "outer_planes_before_relaxing": "Cs, S at 0.5 Å, S at 2.1 Å, Cs at 2.7 Å", "on_the_relaxed_bare_face": "each element's outermost atom lies at a depth of 0.0 Å for Cs and 0.5 Å for S", "hse06_gap_eV": 2.7, "r2scan_rvv10_gap_without_spin_orbit_coupling_eV": 1.91, "spin_orbit_coupling_included": true, "bare_ionisation_energy_eV": 3.29, "bare_electron_affinity_eV": 0.59}, "film": {"formula": "CaSnF6", "space_group": "R-3", "lattice_lengths_A": [5.176, 5.176, 15.222], "face": "(01-12)", "cells_in_the_ending": 1, "outer_planes_before_relaxing": "F, F₂ at 1.2 Å, CaSn at 1.8 Å, F₂ at 2.4 Å (the cut goes through a plane of F₂, and leaves it partly filled, with F)", "on_the_relaxed_bare_face": "each element's outermost atom lies at a depth of 0.0 Å for F, 1.4 Å for Ca and 1.4 Å for Sn", "note": "The lattice lengths are the unstrained crystal's, and the bare levels the strained film's.", "hse06_gap_eV": 7.97, "r2scan_rvv10_gap_without_spin_orbit_coupling_eV": 6.47, "spin_orbit_coupling_included": true, "bare_ionisation_energy_eV": 10.9, "bare_electron_affinity_eV": 2.93}, "fit": "2 cells of CaSnF₆(01-12) on 2 of CsS(011), with [2-1-10] along [100], in 59.1 Å² and 112 atoms; the film is strained by −0.9% and −2.2% in the plane and +0.1% along its normal", "values": {"valence_offset_eV": -6.58, "conduction_offset_eV": -1.31, "work_of_separation_J_per_m2": 0.27, "shortest_distance_across_A": 3.0, "interface_dipole_eV": 1.03, "alignment": "staggered (type II), with the lower conduction edge in CaSnF₆ and the higher valence edge in CsS"}, "standard_errors": {}, "definitions": {"valence_offset_eV": "The film's valence edge less the substrate's.", "conduction_offset_eV": "The film's conduction edge less the substrate's.", "work_of_separation_J_per_m2": "The energy to part the interface into two relaxed slabs, with the film still strained.", "shortest_distance_across_A": "The shortest distance between an atom of the substrate and one of the film.", "interface_dipole_eV": "How far joining raises the film's levels against the substrate's, from where a common vacuum level puts them."}, "search": ["the learned potential PET-MAD, with D3's dispersion, relaxed 32 placings, and has a work of separation of 0.52 J/m² for this one", "CsS ends, before relaxing and in one cell of its face, in Cs, S at 0.5 Å, S at 2.1 Å, Cs at 2.7 Å", "CaSnF₆ ends, before relaxing and in one cell of its face, in F, F₂ at 1.2 Å, CaSn at 1.8 Å, F₂ at 2.4 Å (the cut goes through a plane of F₂, and leaves it partly filled, with F)"], "other_endings": [], "bonding": "shortest distance across 3.00 Å (F–Cs, the film's atom first); contacts within 1.17 times their covalent radii and 0.7 Å of both atoms' shortest: F–Cs 10.1 per nm² at 3.00–3.29 Å", "structure": {"cell_A": [[5.132, 0.0, 0.0], [0.0, 11.519, 0.0], [0.0, 0.0, 56.0]], "symbols": "Cs S S Cs Cs S S Cs Cs S S Cs Cs S S Cs Cs S S Cs Cs S S Cs Cs S S Cs Cs S S Cs F F F Ca Sn F F F F F F Ca Sn F F F F F F Ca Sn F F F F F F Ca Sn F F F F F F Ca Sn F F F F F F Ca Sn F F F F F F Ca Sn F F F F F F Ca Sn F F F F F F Ca Sn F F F F F F Ca Sn F F F", "substrate_atoms": 32, "positions_from_the_learned_potential_A": [[5.13, 2.55, 7.57], [2.56, 0.3, 8.07], [2.56, 1.63, 9.72], [2.56, 5.11, 10.22], [2.57, 1.47, 13.22], [2.57, 4.95, 13.74], [0.0, 0.53, 15.36], [0.0, 4.0, 15.88], [0.0, 0.38, 18.87], [0.0, 3.85, 19.39], [0.0, 5.19, 21.01], [2.57, 2.91, 21.53], [5.02, 4.92, 24.62], [2.43, 2.64, 25.02], [2.4, 3.94, 26.65], [4.9, 1.62, 27.56], [2.56, 8.31, 7.57], [5.12, 6.06, 8.07], [5.12, 7.39, 9.72], [5.12, 10.87, 10.22], [0.0, 7.23, 13.22], [0.0, 10.7, 13.74], [2.57, 6.29, 15.36], [2.57, 9.76, 15.88], [2.57, 6.14, 18.87], [2.57, 9.61, 19.39], [2.57, 10.95, 21.01], [0.0, 8.67, 21.53], [2.83, 10.75, 24.57], [0.29, 8.44, 24.94], [0.32, 9.74, 26.58], [2.91, 7.55, 27.23], [3.48, 3.92, 48.43], [1.78, 7.64, 47.36], [0.96, 4.57, 47.3], [0.03, 6.44, 46.65], [2.6, 9.36, 46.76], [4.16, 8.32, 46.1], [3.33, 5.32, 46.08], [1.8, 9.05, 44.96], [0.74, 6.15, 44.58], [4.29, 4.13, 43.42], [3.43, 6.81, 43.43], [2.47, 8.73, 42.82], [5.03, 5.85, 42.82], [1.5, 4.88, 42.2], [0.67, 7.55, 42.2], [4.23, 5.54, 41.03], [3.26, 8.38, 40.73], [1.7, 6.37, 39.57], [0.86, 9.04, 39.56], [5.03, 5.19, 38.95], [2.47, 8.07, 38.95], [4.07, 7.1, 38.33], [3.24, 4.01, 38.33], [1.67, 7.77, 37.17], [0.7, 4.85, 36.86], [4.26, 8.6, 35.7], [3.42, 5.5, 35.69], [2.47, 7.42, 35.08], [5.03, 4.54, 35.08], [1.41, 9.28, 34.3], [0.71, 6.18, 34.36], [4.06, 4.24, 33.37], [3.36, 7.07, 32.92], [1.81, 4.86, 31.83], [0.99, 7.59, 31.75], [5.06, 3.73, 31.53], [2.58, 6.56, 31.19], [4.2, 5.58, 30.63], [3.41, 8.23, 30.43], [1.72, 6.24, 29.48], [3.48, 9.68, 48.43], [1.78, 1.88, 47.36], [0.96, 10.33, 47.3], [0.03, 0.69, 46.65], [2.6, 3.6, 46.76], [4.16, 2.56, 46.1], [3.33, 11.08, 46.08], [1.8, 3.29, 44.96], [0.74, 0.39, 44.58], [4.29, 9.89, 43.42], [3.43, 1.05, 43.43], [2.47, 2.97, 42.82], [5.03, 0.09, 42.82], [1.5, 10.64, 42.2], [0.67, 1.79, 42.2], [4.23, 11.3, 41.03], [3.26, 2.62, 40.73], [1.7, 0.61, 39.57], [0.86, 3.28, 39.56], [5.03, 10.95, 38.95], [2.47, 2.31, 38.95], [4.07, 1.34, 38.33], [3.24, 9.77, 38.33], [1.67, 2.01, 37.17], [0.7, 10.61, 36.86], [4.26, 2.84, 35.7], [3.42, 11.26, 35.69], [2.47, 1.66, 35.08], [5.03, 10.3, 35.08], [1.36, 3.47, 34.26], [0.68, 0.44, 34.36], [4.12, 10.02, 33.33], [3.25, 1.29, 32.79], [1.83, 10.64, 31.52], [1.0, 1.84, 31.35], [5.04, 9.46, 31.45], [2.66, 0.83, 30.96], [4.31, 11.35, 30.52], [3.56, 2.52, 30.36], [2.08, 0.58, 29.13]], "relaxed_positions_A": [[5.13, 2.55, 7.57], [2.56, 0.3, 8.07], [2.56, 1.63, 9.72], [2.56, 5.11, 10.22], [2.57, 1.47, 13.22], [2.57, 4.95, 13.74], [0.0, 0.53, 15.36], [0.0, 4.0, 15.88], [0.0, 0.38, 18.87], [0.0, 3.85, 19.39], [0.0, 5.19, 21.01], [2.57, 2.91, 21.53], [4.74, 4.93, 24.59], [2.12, 2.66, 25.05], [2.1, 3.96, 26.72], [4.67, 1.66, 27.23], [2.56, 8.31, 7.57], [5.12, 6.06, 8.07], [5.12, 7.39, 9.72], [5.12, 10.87, 10.22], [0.0, 7.23, 13.22], [0.0, 10.7, 13.74], [2.57, 6.29, 15.36], [2.57, 9.76, 15.88], [2.57, 6.14, 18.87], [2.57, 9.61, 19.39], [2.57, 10.95, 21.01], [0.0, 8.67, 21.53], [2.63, 10.74, 24.83], [0.12, 8.51, 25.35], [0.14, 9.67, 27.14], [2.7, 7.31, 27.14], [3.7, 3.82, 47.9], [2.0, 7.55, 46.83], [1.18, 4.48, 46.78], [0.25, 6.35, 46.12], [2.81, 9.27, 46.23], [4.38, 8.23, 45.57], [3.55, 5.23, 45.55], [2.02, 8.96, 44.44], [0.96, 6.06, 44.05], [4.51, 4.03, 42.9], [3.65, 6.71, 42.9], [2.68, 8.63, 42.29], [5.25, 5.75, 42.29], [1.72, 4.78, 41.67], [0.89, 7.45, 41.67], [4.45, 5.45, 40.5], [3.48, 8.29, 40.2], [1.91, 6.28, 39.04], [1.08, 8.94, 39.03], [5.25, 5.1, 38.42], [2.68, 7.98, 38.42], [4.29, 7.01, 37.8], [3.46, 3.92, 37.8], [1.89, 7.67, 36.64], [0.92, 4.75, 36.33], [4.48, 8.5, 35.17], [3.64, 5.41, 35.16], [2.68, 7.32, 34.55], [5.25, 4.44, 34.55], [1.75, 9.26, 33.98], [0.84, 6.2, 34.0], [4.52, 4.15, 32.74], [3.49, 7.12, 32.49], [1.9, 4.99, 31.8], [0.95, 7.71, 31.35], [5.39, 4.0, 30.63], [2.51, 6.61, 30.88], [4.06, 5.69, 30.12], [3.23, 8.25, 30.02], [1.45, 5.83, 29.43], [3.7, 9.58, 47.9], [2.0, 1.79, 46.83], [1.18, 10.24, 46.78], [0.25, 0.59, 46.12], [2.81, 3.51, 46.23], [4.38, 2.47, 45.57], [3.55, 10.99, 45.55], [2.02, 3.2, 44.44], [0.96, 0.3, 44.05], [4.51, 9.79, 42.9], [3.65, 0.95, 42.9], [2.68, 2.87, 42.29], [5.25, -0.01, 42.29], [1.72, 10.54, 41.67], [0.89, 1.69, 41.67], [4.45, 11.21, 40.5], [3.48, 2.53, 40.2], [1.91, 0.52, 39.04], [1.08, 3.18, 39.03], [5.25, 10.86, 38.42], [2.68, 2.22, 38.42], [4.29, 1.25, 37.8], [3.46, 9.68, 37.8], [1.89, 1.91, 36.64], [0.92, 10.51, 36.33], [4.48, 2.74, 35.17], [3.64, 11.17, 35.16], [2.68, 1.56, 34.55], [5.25, 10.2, 34.55], [1.74, 3.48, 34.01], [0.86, 0.41, 33.96], [4.55, 9.9, 32.71], [3.37, 1.12, 32.45], [1.82, 10.74, 31.02], [1.1, 2.03, 31.21], [5.1, 9.53, 30.49], [2.66, 0.98, 30.62], [4.3, 11.54, 30.04], [3.6, 2.69, 30.17], [1.97, 0.9, 28.83]], "largest_force_eV_per_A": 0.028}, "notes_on_the_results": {"warnings": ["CaSnF₆'s bare levels, and so the dipole, are those of its partly filled plane, and may be far from a real surface's. So may the line-up, where the crystals hardly bond.", "The calculated cell of CsS differs in shape from its measured one by over 5%, so the fit and the strains may not be the real crystal's.", "Alone, the slab of CaSnF₆ has rearranged, moving an atom of F by 1.5 Å. Its bare levels are that slab's, and the work is measured against it."]}, "run_times": ["structure search with the learned potential PET-MAD and D3 (112 atoms): 207 s on 16 vCPUs (AMD EPYC).", "r²SCAN+rVV10 potentials and edges of a bulk crystal in our DFT code, 2 runs (4 to 8 atoms): 5 to 6 s each on 16 vCPUs (AMD EPYC).", "HSE06 band edges of a bulk crystal in our DFT code, 2 runs (4 to 8 atoms): 7 s each on 16 vCPUs (AMD EPYC).", "r²SCAN+rVV10 relaxation of a slab in our DFT code, 3 runs (32 to 112 atoms): 22 to 1,521 s each on 16 vCPUs (AMD EPYC, Intel Xeon).", "r²SCAN+rVV10 single point of a slab in our DFT code, 3 runs (32 to 112 atoms): 15 to 166 s each on 16 vCPUs (AMD EPYC, Intel Xeon)."]}